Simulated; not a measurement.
{"formula": "Ca3SbP", "space_group": "Pnma", "property": "refractive index and optical absorption", "method": {"name": "r²SCAN+rVV10 by independent particles, moved to HSE06's gap, without excitons, local fields, phonons or spin–orbit coupling", "program": "dft", "known_error": "In our tests on 54 crystals with direct gaps over 1.2 eV, it missed the refractive index measured below the gap by 3% on average, while Abbe numbers were about a quarter too high, and absorption near the edge was often only half the measured."}, "notes": ["If p, d or f levels of Sb form a band edge, spin–orbit coupling mixes them, which can brighten a weak or forbidden transition, though not one that parity forbids, and can shrink the spread between polarisations.", "The onsets share the error of HSE06's gap. In our tests on 150 semiconductors to which it gave 1 to 4 eV, HSE06 missed the measured gap by 0.3 eV on average, and was up to about 1 eV too narrow in ionic ones.", "The remaining notes are on the crystal's structure and ground state.", "The gap in r²SCAN+rVV10 is typically 20 to 30% too narrow, by our tests."], "caution": "Some of these results are doubtful; see the notes after them.", "structure": {"cell": {"a": 7.785, "b": 10.532, "c": 7.404}, "sites": [["Ca", "4c", 0.047, 0.25, 0.1109], ["Ca", "8d", 0.1965, 0.056, 0.6935], ["Sb", "4c", 0.4332, 0.25, 0.9813], ["P", "4a", 0, 0, 0]], "relaxed_in": "r²SCAN+rVV10", "starting_structure": "a calculated one from the Alexandria database"}, "values": {"refractive_index_at_long_wavelengths": 2.79, "electronic_permittivity": 7.81, "refractive_index_at_589_nm": 3.51, "refractive_index_at_589_nm_by_polarisation": {"along a": 3.62, "along b": 3.46, "along c": 3.46}, "birefringence_at_long_wavelengths": 0.06, "birefringence_at_589_nm": 0.165, "abbe_number": null, "onset_of_direct_absorption_at_1_per_μm_eV": 2.0, "onset_above_band_gap_eV": 0.26, "onset_of_direct_absorption_at_10_per_μm_eV": 2.43, "direct_absorption_at_589_nm_per_μm": 2.0, "efficiency_of_an_ideal_solar_cell_0.5_μm_thick_by_direct_absorption_percent": 19.5}, "ground_state": {"method": "r²SCAN+rVV10", "program": "dft", "energy_above_hull_meV_per_atom": 0, "magnetic_order": "none"}, "notes_on_the_results": {"notes": ["Every transition is moved up by 0.27 eV, which makes the least direct gap 1.74 eV, as in HSE06. That is also its band gap.", "The transition across r²SCAN+rVV10's least direct gap, at Γ, is forbidden or nearly so: its Kane energy 2|p|²/m is under 0.01 eV. The first transition at that point whose mean Kane energy is 1 eV or more lies 0.22 eV higher.", "Some polarisation reaches 1 per μm at 1.96 eV, and at 2.11 eV all of them do, a spread of 0.15 eV. By axis, it is first reached at 1.96 eV along a, 2.11 eV along b and 2.11 eV along c.", "Up to 9 eV, the mean ε₂, smoothed, has a peak of 14 at 3.4 eV.", "Light of 589 nm lies above the direct gap, so the index there is the real part of a complex one, which we haven't tested and which can change fast with the wavelength. The mean index rises by 0.7035 from 656 to 486 nm, for an Abbe number of 3.6, which doesn't count, since the crystal absorbs at or near those wavelengths.", "Sunlight (AM1.5G) offers 21.3 mA/cm² above the band gap of 1.74 eV, of which a film 500 nm thick on a mirror, with no reflection at its front, absorbs 14.8. With only the radiative loss of a perfect absorber with that gap, a film's efficiency would be 19.5%.", "Spin–orbit coupling, which is left out, narrows the least direct gap by 0.08 eV, and may move the onsets by as much."]}, "run_times": {"this_property": ["HSE06 single point with band energies (20 atoms, 36 k-points, bands at 6 k-points): 44 s on 32 vCPUs (AMD EPYC).", "r²SCAN+rVV10 single point with independent-particle optics, 2 runs (20 atoms, 36 k-points): 62 s (1 k-point for the optics, 92 empty bands) and 15 min (166 empty bands) on 4 vCPUs (AMD EPYC).", "Together these used 89 vCPU-minutes."]}}